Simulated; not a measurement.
{"formula": "Y3RhGa3Ge2", "space_group": "P-62m", "property": "electric field gradients and quadrupole couplings", "method": {"name": "r²SCAN", "program": "dft", "known_error": "In our tests on 74 crystals, 83 quadrupole couplings of various elements lay typically 10% from the measured ones, and within 25% four times in five, though small ones can be far off."}, "notes": ["The gradients are for atoms at rest. Vzz is the tensor's principal value of largest size. A coupling is the size of eQVzz/h, for the isotope's tabulated quadrupole moment Q (Stone, IAEA, INDC(NDS)-0833, 2021)."], "caution": "Some of these results are doubtful; see the notes after them.", "structure": {"cell": {"a": 6.95, "c": 4.2}, "sites": [["Y", "3f", 0.4101, 0, 0], ["Rh", "1a", 0, 0, 0], ["Ga", "3g", 0.7688, 0, 0.5], ["Ge", "2d", "1/3", "2/3", 0.5]], "relaxed_in": "r²SCAN", "starting_structure": "a calculated one from the Alexandria database"}, "values": {"sites": {"Y": {"Vzz_1e21_V_per_m2": 2.2, "asymmetry": 0.63}, "Rh": {"Vzz_1e21_V_per_m2": 3.91, "asymmetry": 0.0}, "Ga": {"Vzz_1e21_V_per_m2": -9.89, "asymmetry": 0.2, "Vzz_axis": "along c", "isotope": "69Ga", "quadrupole_coupling_size_MHz": 40.9, "highest_NQR_line_MHz": 20.6}, "Ge": {"Vzz_1e21_V_per_m2": -11.5, "asymmetry": 0.0, "isotope": "73Ge", "quadrupole_coupling_size_MHz": 54.4, "highest_NQR_line_MHz": 9.06}}}, "ground_state": {"method": "r²SCAN", "program": "dft", "energy_above_hull_meV_per_atom": 0, "magnetic_order": "none"}, "notes_on_the_results": {"notes": ["By Löwdin's projections, Ga's p orbital along the axis of Vzz holds 0.93 electrons, and the two across it 0.66 each on average. These counts move charge from anions to cations, so they compare only between sites with like neighbours, and to about 0.03 electron. In our tests such counts followed large changes of a gradient, but not always those of about 10%.", "At Y, Rh and Ge, a coarser mesh of k-points may change the gradient by up to a quarter, or by 0.04 × 10²¹ V/m² where it is small."]}, "run_times": {"this_property": ["r²SCAN single point with electric field gradients (9 atoms, 2,880 k-points): 22 s on 16 vCPUs (AMD EPYC).", "r²SCAN single point with electric field gradients (9 atoms, 1,215 k-points): 50 s on 4 vCPUs (Intel Xeon).", "r²SCAN single point (9 atoms, 588 k-points): 27 s on 4 vCPUs (AMD EPYC).", "Together these used 11 vCPU-minutes."]}}